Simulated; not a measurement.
{"formula": "MoO3", "space_group": "Pnma", "property": "relaxed structure and ground state", "method": {"name": "BEEF-vdW", "program": "VASP 6.6.1", "in_general": "The crystal is relaxed with density functional theory in VASP, a plane-wave PAW code, using BEEF-vdW, a nonlocal van der Waals functional that was trained on molecules, solids and surfaces, with spin. DFT starts from a learned potential's guess (PET-MAD or PET-OMat) where that lies near the starting structure, and from the starting structure too where the guess goes far. A few collinear magnetic orders are tried wherever a moment survives, and the relaxation keeps the starting symmetry unless such an order lowers it. All this is at 0 K, for perfectly ordered crystals, without zero-point energy, spin–orbit coupling or a Hubbard U. VASP gives the energies, forces and stresses, and our own optimiser moves the atoms and the cell, with the stress corrected for the finite cutoff."}, "values": {"volume_Å3_per_atom": 14.36, "density_g_per_cm3": 4.16, "formation_energy_eV_per_atom": -1.913, "band_gap_eV": 2.33, "least_direct_gap_eV": 3.1, "magnetic_order": "none"}, "structure": {"cell": {"a": 15.521, "b": 3.677, "c": 4.027}, "sites": [["Mo", "4c", 0.0976, 0.25, 0.0823], ["O", "4c", 0.0847, 0.25, 0.5119], ["O", "4c", 0.205, 0.25, 0.0343], ["O", "4c", 0.4387, 0.25, 0.4983]], "relaxed_in": "BEEF-vdW", "starting_structure": "a measured one from the Crystallography Open Database", "before_relaxation": {"space_group": "Pnma", "cell": {"a": 13.86, "b": 3.697, "c": 3.962}, "sites": [["Mo", "4c", 0.1013, 0.25, 0.085], ["O", "4c", 0.0881, 0.25, 0.5211], ["O", "4c", 0.2212, 0.25, 0.0348], ["O", "4c", 0.4361, 0.25, 0.5019]]}}, "measured": ["Measured at an unlisted temperature: a = 13.860 Å, b = 3.697 Å and c = 3.962 Å (Sitepu, Powder Diffraction, 2009; COD 9014987). The relaxed volume is 13.2% larger. In the measured cell, the relaxed fractional coordinates put every atom within 0.23 Å of its measured place."], "notes_on_the_results": {"notes": ["Relaxed MoO₃: space group Pnma, 16 atoms in the primitive cell, 14.36 Å³ per atom, 4.16 g/cm³", "Neighbours: Mo has 6 O (2 at 1.68 to 1.74, 2 at 1.95 and 2 at 2.31 to 2.49 Å, the nearest two 103° apart) [MoO₆ octahedron, uneven bonds, angles 72 to 105°]. O1 has 2 Mo at 1.74 and 2.31 Å (168° apart). O2 has 1 Mo at 1.68 Å. O3 has 3 Mo (2 at 1.95 and 1 at 2.49 Å, the nearest two 141° apart). The shortest Mo–Mo distance is 3.60 Å.", "The strongest bonds, judged by their lengths, form layers, and the shortest contact between those is O–O at 3.06 Å.", "Formation energy: −1.913 eV per atom, from bcc Mo (space group Im-3m) and O₂ molecules.", "Magnetism: no moments survive from a start with parallel spins.", "Band gap (BEEF-vdW): 2.33 eV, indirect, from the zone-boundary point k = (0, 0.5, 0.5) to Γ. The least direct gap is 3.10 eV, at Γ. Here k is in the reciprocal axes of the conventional cell."]}, "run_times": {"this_calculation": ["VASP, BEEF-vdW single point (16 atoms, 24 k-points, spin-polarised, light settings): 54 s on 32 vCPUs (AMD EPYC).", "The learned potential PET-OMat, finite-difference Hessian to precondition DFT's relaxation, 3 runs (16 atoms): 6 to 11 s each on 4 vCPUs (AMD EPYC), summing to 27 s.", "VASP, BEEF-vdW relaxation, 3 runs (16 atoms): from 86 s (24 k-points, 3 steps) to 3.7 min (24 k-points, 8 steps) on 32 vCPUs, summing to 8.4 min.", "VASP, BEEF-vdW single point with band energies (16 atoms, 40 k-points, bands at 98 k-points): 2.2 min on 32 vCPUs (Intel Xeon).", "Together these used 6.2 vCPU-hours."]}}